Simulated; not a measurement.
{"title": "The resistivity that dilute B adds to Al", "method": "Plane-wave PAW DFT in our DFT code, at 570 eV with a Fermi–Dirac smearing of 0.1 eV. In a small cell of 64 sites, r²SCAN relaxed each defect from one or more shaken starts with no symmetry, and the lowest end was searched for lower electronic and magnetic states in each functional but LAK, which is run without spin, and only where r²SCAN finds no moment. A moment that gains under 0.01 eV is dropped. That form, and up to two within 0.2 eV of it, were then relaxed with their symmetry held in a large cell of 216 sites at the crystal's own lattice, which chose between them. The resistivity is that of a lone defect in the infinite metal, to all orders in the large cell's self-consistent potential (on 3×3×3 k-points), and is averaged over its equivalent sites and orientations. One at.% is one defect for each 100 of the crystal's atoms. PBEsol, RPBE and LAK take the same structure, scaled to their own volume of the crystal. It's the cold, dilute limit, with no phonons, clusters or Kondo effect, and with no spin–orbit coupling unless that is named.", "our tests": "In our r²SCAN tests on about ten symmetric defects in six good metals, a denser mesh or a smearing of 0.04 eV changed the resistivity by at most 2%, and a cell of half the size by at most 4% (or 5% for one very weak scatterer). On 28 impurities' places, about twice as many fresh starts of the same kinds found nothing lower by more than about 0.01 eV, but other kinds of start often did. The functionals' spread is no bound on the error. Every guest between the sites also had a separate search, which began with it in a host atom's place. That found a lower form for about one in twelve, all in compounds, and their records give that form or tell of it. About half of all the guests between the sites also had a wider search in VASP, which led to a form lower than ours for about 4% of them, so some of the rest probably have one too. Where H, B, C, N, O, F, P, S, Cl or Ar stands for a host atom, it was also searched from farther off that site. That found a lower form or pair at about one site in five, as their records say. Other guests had that search only in a few roomy hosts. About 600 of the searched sites also had a wider search in VASP, which led to a still lower form or pair at about 4% of them, so some of the rest probably have one too.", "lab check": "This method passed its lab check on elemental metals. The main method differed from the measured residual resistivities of 67 solutes and vacancies, in 12 elemental metals, by 30% on average, where our limit for passing is 35%. The 6 vacancies were off by a factor of 1.6 on average (5 too high), and the 12 solutes in cobalt by a factor of 1.6 on average (11 too low). The worst was a magnetic solute, too low by a factor of 4.9 in r²SCAN, but within a quarter in three other functionals. The main method differed from 6 less certain values, among them Ru's only two, by a factor of 2.3 on average. We found no measurement for Rh, Ir or a compound.", "host": {"formula": "Al", "structure": "fcc", "space group": "Fm-3m (225)", "a, b and c in r²SCAN, Å": [3.995, 3.995, 3.995]}, "defects": [{"defect": "B between the sites", "the added resistivity in the dilute limit, in µΩ·cm per at.%, as a mean over directions": {"r²SCAN": 3.35, "PBEsol": 2.75, "RPBE": 2.7, "LAK": 3.54}, "the methods' range, as % of their mean": 27, "that resistivity from the small cell, in r²SCAN": {"relaxed": 3.38}, "the relaxed defect, in r²SCAN": {"nearest atoms' distances from it, Å (and those of their sites in the perfect crystal)": ["6 Al at 2.12 (2.00)"], "largest move of a host atom, Å": 0.12, "swelling of the crystal at a fixed number of sites, Å³, from the stress": 11.6}, "search": {"starts": 3, "of which ended in this form": 3}}, {"defect": "B bound to a vacancy on the Al site", "the added resistivity in the dilute limit, in µΩ·cm per at.%, as a mean over directions": {"r²SCAN": 3.96, "PBEsol": 3.43, "RPBE": 3.43, "LAK": 4.1}, "the methods' range, as % of their mean": 18, "that resistivity from the small cell, in r²SCAN": {"relaxed": 3.81, "with the host's atoms left on their sites": 4.09}, "the relaxed defect, in r²SCAN": {"nearest atoms' distances from it, Å (and those of their sites in the perfect crystal)": ["4 Al at 2.10 (2.00)", "1 Al at 2.21 (2.15)"], "largest move of a host atom, Å": 0.1, "distance from the site's middle, Å": 1.85, "swelling of the crystal at a fixed number of sites, Å³, from the stress": 4.4}, "search": {"starts": 4, "of which ended in this form": 4}}], "where it sits": {"about": "Each place's energy over the lowest one's, in eV, with any host atom that it replaces returned to the crystal. Vibrations are left out, and this doesn't say how much dissolves.", "between the sites": {"r²SCAN": 0.0, "PBEsol": 0.0, "RPBE": 0.0}, "bound to a vacancy on the Al site": {"r²SCAN": 0.62, "PBEsol": 0.8, "RPBE": 0.68}}, "series": ["The resistivity of B between the sites in conductors for wiring", "The resistivity of foreign atoms between the sites of Al", "The resistivity of B in place of an atom in conductors for wiring", "The resistivity of foreign atoms on the Al site of Al"], "structures, in r²SCAN": {"crystal": {"primitive vectors, Å": [[0.0, 1.9977, 1.9977], [1.9977, 0.0, 1.9977], [1.9977, 1.9977, 0.0]], "atoms, Å": ["Al 0 0 0"], "supercell, in primitive vectors": [[6, 0, 0], [0, 6, 0], [0, 0, 6]]}, "B between the sites": {"place in the crystal, Å": [1.998, 1.998, 1.998], "nearest atoms, from there": ["B 0 0 0", "Al 0 0 -2.123", "Al 0 -2.123 0", "Al 2.123 0 0", "Al -2.123 0 0", "Al 0 2.123 0", "Al 0 0 2.123", "Al -2.033 -2.033 -2.033", "Al 2.033 2.033 -2.033", "Al 2.033 -2.033 2.033", "Al 2.033 2.033 2.033", "Al -2.033 -2.033 2.033", "Al -2.033 2.033 -2.033", "Al -2.033 2.033 2.033", "Al 2.033 -2.033 -2.033"]}, "B bound to a vacancy on the Al site": {"place in the crystal, Å": [0.0, 0.0, 0.0], "nearest atoms, from there": ["B 0 1.849 0", "Al -1.969 -1.967 0", "Al 0 -1.967 1.969", "Al 0 -1.967 -1.969", "Al 1.969 -1.967 0", "Al 2.01 -0.036 2.01", "Al -2.01 -0.036 -2.01", "Al -2.01 -0.036 2.01", "Al 2.01 -0.036 -2.01", "Al 2.095 1.984 0", "Al 0 1.984 -2.095", "Al 0 1.984 2.095", "Al -2.095 1.984 0", "Al 0 -0.016 3.994", "Al -3.994 -0.016 0", "Al 3.994 -0.016 0", "Al 0 -0.016 -3.994", "Al 0 -3.996 0", "Al 0 4.057 0", "Al -1.996 -3.995 1.996", "Al 1.996 -3.995 -1.996", "Al -1.996 -3.995 -1.996", "Al 1.996 -3.995 1.996"]}}, "run_times": ["r²SCAN relaxation of the perfect crystal in our DFT code (1 atoms): 3 s on 8 vCPUs (AMD EPYC).", "r²SCAN relaxations from several starts, without symmetry, in our DFT code, 2 runs (64 to 65 atoms): 213 to 225 s each on 16 vCPUs (AMD EPYC, Intel Xeon).", "r²SCAN search for lower electronic states in our DFT code, 2 runs (64 to 65 atoms): 70 to 86 s each on 16 vCPUs (AMD EPYC).", "PBEsol stresses of the perfect crystal, for its volume, in our DFT code (1 atoms): 5 s on 8 vCPUs (AMD EPYC).", "PBEsol search for lower electronic states in our DFT code, 2 runs (64 to 65 atoms): 33 to 48 s each on 16 vCPUs (AMD EPYC).", "RPBE stresses of the perfect crystal, for its volume, in our DFT code (1 atoms): 6 s on 8 vCPUs (AMD EPYC).", "RPBE search for lower electronic states in our DFT code, 2 runs (64 to 65 atoms): 45 to 49 s each on 16 vCPUs (AMD EPYC).", "r²SCAN relaxation in our DFT code, 2 runs (216 to 217 atoms): 60 to 111 s each on 16 vCPUs (AMD EPYC).", "r²SCAN residual resistivity in our DFT code, 5 runs (64 to 217 atoms): 38 to 248 s each on 16 vCPUs (AMD EPYC).", "PBEsol residual resistivity in our DFT code, 2 runs (216 to 217 atoms): 102 to 187 s each on 16 vCPUs (AMD EPYC).", "RPBE residual resistivity in our DFT code, 2 runs (216 to 217 atoms): 120 to 166 s each on 16 vCPUs (AMD EPYC).", "LAK stresses of the perfect crystal, for its volume, in our DFT code (1 atoms): 6 s on 8 vCPUs (AMD EPYC).", "LAK residual resistivity in our DFT code, 2 runs (216 to 217 atoms): 155 to 157 s each on 16 vCPUs (AMD EPYC).", "r²SCAN single point on the perfect supercell in our DFT code, 2 runs (64 to 216 atoms): 6 to 15 s each on 16 vCPUs (AMD EPYC).", "PBEsol single point on the perfect supercell in our DFT code (216 atoms): 14 s on 16 vCPUs (AMD EPYC).", "RPBE single point on the perfect supercell in our DFT code (216 atoms): 13 s on 16 vCPUs (AMD EPYC).", "r²SCAN stresses of the perfect crystal, for its volume, in our DFT code (1 atoms): 4 s on 8 vCPUs (AMD EPYC)."]}